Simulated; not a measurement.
{"subject": "A step of wet etching: the Si–Si bond of SiH(OH)–SiH₂ in the ring SiH(OH)(SiH₂)₅, attacked in water by H₂O₂, as an oxidant, with 3 further water molecules", "context": "The cluster is a free molecule that stands for one site of amorphous silicon, with no lattice to hold it. The etchant is met in peroxide baths. Clusters and etchants are crossed systematically, so this needn't be a workable etch, and one step's rate isn't a film's etch rate.", "cluster_smiles": "O[SiH:1]1[SiH2][SiH2][SiH2][SiH2][SiH2:2]1", "etchant_smiles": "[OH:3][OH:4]", "numbered_atoms": "1 is the centre, 2 leaves it, and 3 or an atom like it attacks, and parts from 4. Protons on N, O, S and halogens are free to move, so the names are of the starting forms.", "total_charge": 0, "method": {"search": "A learned potential (OrbMol-v2), with a correction for the solvent that we fitted to DFT, searched at random for the complexes, intermediates and saddles, with protons passing directly or by way of the other molecules. It kept only paths on which the named etchant breaks the named bond, though a water may bind the centre too, and which leave the cluster's other bonds whole. So an attack by another of the molecules, on another bond or on a capping group may be faster. Most of that search ran on a quicker network that we taught to copy the potential, which then refined the lowest. All structures are closed shells, so no path by way of radicals, or of the solid's own electrons and holes, was searched.", "structures_and_vibrations": "B3LYP-D4 in PySCF, in a C-PCM continuum of water with SMD's radii (but at least 2 Å for metals), then converged the lowest candidates, followed each saddle downhill to both its ends by relaxations in short steps, and gave the vibrations, by differences of its forces. Its basis is def2-SVP on H to F, and def2-TZVP on heavier atoms without the main groups' f functions, with diffuse functions on N, chalcogens and halogens. Every structure, vibration and energy here is from DFT or beyond. ", "energies": "Final energies are single points by PySCF, in the def2-TZVPD basis with density fitting, in SMD's continuum of water at 25 °C, with SMD18's radii for Br and I and at least 2 Å for each metal. Elements past Kr have def2's scalar-relativistic core potentials, and there is no other relativity, no spin–orbit coupling and no counterpoise correction. The second continuum is C-PCM, with 1.2 times the van der Waals radii (1.32 Å for H, and at least 2.4 Å for metals) and no surface tensions. The values in a vacuum are on the same structures. There most ions with two or more negative charges don't bind their last electrons, which only the basis holds in. CCSD(T) is a composite estimate of its basis limit in a vacuum, with ωB97M-V's solvation energy added: Hartree–Fock in quadruple zeta, MP2's correlation extrapolated from triple and quadruple zeta (both by PySCF), and Psi4's DLPNO-CCSD(T) less its local MP2 in triple zeta, with its normal cut-offs, but for a tight one on pairs and looser ones on triples. The bases are jun-cc-pV(n+d)Z for H, B to F and Al to Cl, cc-pwCVnZ for the d block, and aug-cc-pwCVnZ less its highest diffuse shell for the heavier p block, with core potentials from Cu on. The d block's outer cores and the heavier p block's d shells are correlated, and other cores are frozen. On 14 small reactions of ours, the local approximation was 0.014 eV (0.6% of their mean size) from canonical CCSD(T) on average, and at most 0.04 eV (3%), and bound every complex a little too weakly.", "charges_and_bond_orders": "Charges, Wiberg's bond orders (both in intrinsic atomic orbitals) and frontier levels are ωB97M-V's in SMD. Atoms are numbered by their lines in that point's own structure, and angles are in degrees.", "free_energies": "A free energy adds to each method's energy the zero-point and thermal terms of a rigid rotor and harmonic oscillator, with Grimme's free-rotor entropy for soft modes, at 1 mol/L. Each state is the lowest arrangement that was found for it, with no symmetry number or entropy of conformers, so values are for one bond. Changes of conformer and of hydrogen bonds, the moves of protons away from an intermediate's centre or within the reactants' and products' complexes, and a metal's uptake of water are all taken to be fast.", "barriers_and_rates": "The barrier is the largest rise in free energy along the path, from the separate reactants, their complex, or any intermediate that is reached before that rise's top. B3LYP-D4, with estimated thermal terms, judges which minima off the path are so reached. But where such a minimum seemed deep enough to raise the barrier, and its way in lay within about 30 kJ/mol of that top, ωB97M-V at 25 °C settles it for all methods. Every method's barrier is along the path that is lowest by ωB97M-V, which needn't be its own lowest. Rates are Eyring's, with no tunnelling or recrossing. The continuum is that of pure water at 25 °C at every temperature, which is a rough stand-in for a hot or concentrated bath, and its own entropy is counted in the energy. Bringing molecules together costs a gas's entropy here, so a barrier from the separate reactants probably grows too fast with temperature, by roughly 15 kJ/mol in 100 K, and these rates give no reliable activation energy."}, "known_errors": "These calculations missed their check against measurements, in every method. On 31 measured rates of molecules in water, ωB97M-V's barriers are 13 kJ/mol (17%) off on average, which is over a hundredfold in rate. It orders 49 of 53 clearly different pairs of molecules' rates rightly, but its differences are about as far off as the measured ones are large. Against 19 etch rates of Si, Ge and their compounds, each taken as one site's barrier, it's 27 kJ/mol (30%) off, and orders only 16 of 21 clear pairs rightly, so it doesn't predict selectivities. Its 22 activation energies are 30 kJ/mol (51%) too low on average. No molecule tested an oxidation, fluoride's attack on Si, or any bond of Si or Ge but Si–O, and nothing tested HfO₂, ZrO₂, a low-k film or any III–V compound but AlN. For Si–Si and Si–H bonds, ωB97M-V's barriers are 4 kJ/mol (5%) off on average against five etch rates of silicon, in baths with no oxidant. In our oxidations by peroxides, ωB97M-V is on average 14 kJ/mol (about 12% of the barrier) above CCSD(T) at 100 highest saddles whose O–O is over 1.7 Å, by up to 49, but on average level with it at 292 shorter ones. So a barrier with a long O–O is probably too high, and its choice between two mechanisms with unlike O–O lengths is unreliable. The products' complex is the lowest oxidised form that was found, which may lie further steps beyond the last saddle. In our own tests, three new searches in place of the one, with an earlier and less thorough way of following them up, moved 102 barriers by 4 kJ/mol (6%) on average, 13 of them by over 10, and by at most 26. Converging and vibrating the structures again in a triple-zeta basis on every atom moved 21 smaller cases' barriers by 1.2 kJ/mol (1.4%) on average, and by at most 4. The forces leave out the grid's response. Adding it, on a finer grid, moved 34 structures' free energies by 0.3 kJ/mol on average (0.4% of a typical barrier), and by at most 3.", "separate_reactants": {"about": "The zero of every level is the cluster alone at 1 mol/L, and the etchant together with its waters at 1 mol/L, each in the continuum.", "cluster": {"centre": "Si2", "centre's_charge": 0.71, "centre's_neighbours": [{"atoms": "Si2–Si7", "group": "SiH₂(Si), which leaves", "length_ang": 2.347, "bond_order": 0.97, "charge": 0.19}, {"atoms": "Si2–O1", "group": "OH", "length_ang": 1.676, "bond_order": 0.74, "charge": -0.91, "hydrogen_bonds_accepted": 0, "angle_from_the_leaving_atom": 105}, {"atoms": "Si2–Si3", "group": "SiH₂(Si)", "length_ang": 2.355, "bond_order": 0.95, "charge": 0.17, "angle_from_the_leaving_atom": 110}, {"atoms": "Si2–H9", "group": "H", "length_ang": 1.492, "bond_order": 0.91, "charge": -0.15, "angle_from_the_leaving_atom": 111}], "highest_filled_eV": -9.271, "lowest_empty_eV": 0.668}, "etchant_with_its_waters": {"molecules": "H₂O₂ + 3 H₂O", "highest_filled_eV": -10.452}}, "mechanism": "oxidation in several steps", "lowest_path_found": [{"point": "the reactants' complex", "molecules": "Si₆H₁₂O + H₂O₂ + 3 H₂O", "free_energy_at_25_C_kJ_per_mol": {"ωB97M-V": 19.4, "PBE0-D3(BJ)": 15.0, "r²SCAN-D4": 13.7, "LC-ωPBE-D3(BJ)": 20.9, "ωB97M-V in C-PCM": 21.4}, "energy_without_thermal_terms_by_ωB97M-V_kJ_per_mol": -41.1, "centre": "Si2", "centre's_charge": 0.7, "centre's_neighbours": [{"atoms": "Si2–Si7", "group": "SiH₂(Si), which leaves", "length_ang": 2.353, "bond_order": 0.96, "charge": 0.17}, {"atoms": "Si2–O1", "group": "OH", "length_ang": 1.67, "bond_order": 0.74, "charge": -0.89, "hydrogen_bonds_accepted": 1, "angle_from_the_leaving_atom": 110}, {"atoms": "Si2–Si3", "group": "SiH₂(Si)", "length_ang": 2.349, "bond_order": 0.97, "charge": 0.19, "angle_from_the_leaving_atom": 109}, {"atoms": "Si2–H14", "group": "H", "length_ang": 1.492, "bond_order": 0.9, "charge": -0.15, "angle_from_the_leaving_atom": 110}]}, {"point": "saddle 1", "what": "Between the two ends of its descents, Si2–O9 forms, H26 moves from O11 to O12, H27 moves from O12 to O1 and H30 moves from O9 to O11.", "unstable_mode_per_cm": "610i", "that_mode_mostly_changes": ["O12–H26", "O11–H26"], "free_energy_at_25_C_kJ_per_mol": {"ωB97M-V": 89.4, "PBE0-D3(BJ)": 85.0, "r²SCAN-D4": 69.8, "LC-ωPBE-D3(BJ)": 93.1, "ωB97M-V in C-PCM": 96.0}, "energy_without_thermal_terms_by_ωB97M-V_kJ_per_mol": 37.5, "centre": "Si2", "centre's_charge": 0.81, "centre's_neighbours": [{"atoms": "Si2–Si7", "group": "SiH₂(Si), which leaves", "length_ang": 2.379, "bond_order": 0.89, "charge": 0.14}, {"atoms": "Si2–O1", "group": "OH", "length_ang": 1.717, "bond_order": 0.66, "charge": -0.86, "hydrogen_bonds_accepted": 1, "angle_from_the_leaving_atom": 127}, {"atoms": "Si2–Si3", "group": "SiH₂(Si)", "length_ang": 2.367, "bond_order": 0.91, "charge": 0.15, "angle_from_the_leaving_atom": 111}, {"atoms": "Si2–O9", "group": "O(O)", "length_ang": 1.906, "bond_order": 0.38, "charge": -0.53, "hydrogen_bonds_accepted": 1, "angle_from_the_leaving_atom": 82}, {"atoms": "Si2–H14", "group": "H", "length_ang": 1.548, "bond_order": 0.77, "charge": -0.28, "angle_from_the_leaving_atom": 92}], "other_changing_bonds": [{"atoms": "O1–H27", "length_ang": 1.542, "bond_order": 0.18}, {"atoms": "O9–H30", "length_ang": 1.538, "bond_order": 0.18}, {"atoms": "O11–H26", "length_ang": 1.206, "bond_order": 0.42}, {"atoms": "O11–H30", "length_ang": 1.029, "bond_order": 0.66}, {"atoms": "O12–H26", "length_ang": 1.213, "bond_order": 0.42}, {"atoms": "O12–H27", "length_ang": 1.027, "bond_order": 0.66}]}, {"point": "intermediate 1", "what": "an adduct", "molecules": "Si₆H₁₄O₃ + 3 H₂O", "free_energy_at_25_C_kJ_per_mol": {"ωB97M-V": 71.9, "PBE0-D3(BJ)": 71.1, "r²SCAN-D4": 57.2, "LC-ωPBE-D3(BJ)": 83.7, "ωB97M-V in C-PCM": 70.2}, "energy_without_thermal_terms_by_ωB97M-V_kJ_per_mol": 15.8, "centre": "Si2", "centre's_charge": 0.82, "centre's_neighbours": [{"atoms": "Si2–Si7", "group": "SiH₂(Si), which leaves", "length_ang": 2.442, "bond_order": 0.78, "charge": 0.11}, {"atoms": "Si2–O1", "group": "OH₂", "length_ang": 1.949, "bond_order": 0.36, "charge": -0.72, "hydrogen_bonds_accepted": 0, "angle_from_the_leaving_atom": 171}, {"atoms": "Si2–Si3", "group": "SiH₂(Si)", "length_ang": 2.353, "bond_order": 0.93, "charge": 0.14, "angle_from_the_leaving_atom": 97}, {"atoms": "Si2–O9", "group": "O(O)", "length_ang": 1.728, "bond_order": 0.64, "charge": -0.55, "hydrogen_bonds_accepted": 0, "angle_from_the_leaving_atom": 80}, {"atoms": "Si2–H14", "group": "H", "length_ang": 1.492, "bond_order": 0.87, "charge": -0.18, "angle_from_the_leaving_atom": 96}]}, {"point": "saddle 2", "what": "Between the two ends of its descents, Si7–O9 forms, Si2–Si7 breaks, O8–O9 breaks, H26 moves from O12 to O8 and H27 moves from O1 to O12.", "unstable_mode_per_cm": "267i", "that_mode_mostly_changes": ["O8–O9", "Si7–O9"], "free_energy_at_25_C_kJ_per_mol": {"ωB97M-V": 87.7, "PBE0-D3(BJ)": 79.0, "r²SCAN-D4": 53.3, "LC-ωPBE-D3(BJ)": 106.1, "ωB97M-V in C-PCM": 86.2}, "energy_without_thermal_terms_by_ωB97M-V_kJ_per_mol": 27.3, "centre": "Si2", "centre's_charge": 0.85, "centre's_neighbours": [{"atoms": "Si2–Si7", "group": "SiH₂(Si), which leaves", "length_ang": 2.468, "bond_order": 0.71, "charge": 0.14}, {"atoms": "Si2–O1", "group": "OH₂", "length_ang": 1.892, "bond_order": 0.4, "charge": -0.72, "hydrogen_bonds_accepted": 0, "angle_from_the_leaving_atom": 168}, {"atoms": "Si2–Si3", "group": "SiH₂(Si)", "length_ang": 2.352, "bond_order": 0.93, "charge": 0.14, "angle_from_the_leaving_atom": 97}, {"atoms": "Si2–O9", "group": "O(O)", "length_ang": 1.718, "bond_order": 0.66, "charge": -0.56, "hydrogen_bonds_accepted": 0, "angle_from_the_leaving_atom": 74}, {"atoms": "Si2–H14", "group": "H", "length_ang": 1.492, "bond_order": 0.86, "charge": -0.18, "angle_from_the_leaving_atom": 95}], "other_changing_bonds": [{"atoms": "Si7–O9", "length_ang": 2.59, "bond_order": 0.11}, {"atoms": "O8–O9", "length_ang": 1.575, "bond_order": 0.85}]}, {"point": "the products' complex", "molecules": "Si₆H₁₂O₂ + 4 H₂O", "free_energy_at_25_C_kJ_per_mol": {"ωB97M-V": -499.2, "PBE0-D3(BJ)": -479.4, "r²SCAN-D4": -492.5, "LC-ωPBE-D3(BJ)": -490.6, "ωB97M-V in C-PCM": -500.1}, "energy_without_thermal_terms_by_ωB97M-V_kJ_per_mol": -560.9, "centre": "Si2", "centre's_charge": 1.23, "centre's_neighbours": [{"atoms": "Si2–Si7", "group": "SiH₂(O)(Si), which leaves", "length_ang": 3.241, "bond_order": 0, "charge": 0.87}, {"atoms": "Si2–O1", "group": "OH", "length_ang": 1.651, "bond_order": 0.77, "charge": -0.9, "hydrogen_bonds_accepted": 1}, {"atoms": "Si2–Si3", "group": "SiH₂(Si)", "length_ang": 2.344, "bond_order": 0.94, "charge": 0.15}, {"atoms": "Si2–O9", "group": "O(Si)", "length_ang": 1.637, "bond_order": 0.72, "charge": -1.01, "hydrogen_bonds_accepted": 0}, {"atoms": "Si2–H14", "group": "H", "length_ang": 1.486, "bond_order": 0.87, "charge": -0.19}]}], "barrier": {"at_25_C_kJ_per_mol": {"ωB97M-V": 89.4, "PBE0-D3(BJ)": 85.0, "r²SCAN-D4": 69.8, "LC-ωPBE-D3(BJ)": 106.1, "ωB97M-V in C-PCM": 96.0}, "range_over_the_methods_kJ_per_mol": 36.3, "that_range_as_percent_of_ωB97M-V's_barrier": 41, "by_ωB97M-V_it_runs": "from the separate reactants to saddle 1", "its_parts_by_ωB97M-V_kJ_per_mol": {"energy_in_a_vacuum": 14.8, "the_continuum": 22.7, "zero_point_energy": -3.9, "thermal_enthalpy": -2.3, "minus_T_times_entropy": 58.1}, "the_same_rise_by_the_structures'_B3LYP-D4_kJ_per_mol": 96.5}, "rates": [{"celsius": 25, "barrier_by_ωB97M-V_kJ_per_mol": 89.4, "log10_of_the_rate_per_second_with_1_mol_per_L_of_etchant": {"ωB97M-V": -2.9, "PBE0-D3(BJ)": -2.1, "r²SCAN-D4": 0.6, "LC-ωPBE-D3(BJ)": -5.8, "ωB97M-V in C-PCM": -4.0}, "log10_of_the_dilute_rate_constant_from_the_separate_reactants_by_ωB97M-V_L_per_mol_s": -2.9}, {"celsius": 80, "barrier_by_ωB97M-V_kJ_per_mol": 100.8, "log10_of_the_rate_per_second_with_1_mol_per_L_of_etchant": {"ωB97M-V": -2.0, "PBE0-D3(BJ)": -1.4, "r²SCAN-D4": 0.9, "LC-ωPBE-D3(BJ)": -4.5, "ωB97M-V in C-PCM": -3.0}}], "net_reaction": {"about": "That bond's reaction with the neutral reagent, between separate molecules in the continuum with no explicit water, each at 1 mol/L but for water, which is pure. The path's own products may differ from these, as by taking up water. Against eight measured equilibria, ωB97M-V's net reactions are 28 kJ/mol (109%) too favourable for the four in which HF replaces a borate's OH, and 6 (47%) off on average for the rest.", "smiles": "OO + O[SiH]1[SiH2][SiH2][SiH2][SiH2][SiH2]1 >> O + O[SiH]1O[SiH2][SiH2][SiH2][SiH2][SiH2]1", "free_energy_at_25_C_kJ_per_mol": {"ωB97M-V": -514.1, "PBE0-D3(BJ)": -488.3, "r²SCAN-D4": -502.9, "LC-ωPBE-D3(BJ)": -503.4, "CCSD(T)": -521.2, "ωB97M-V in C-PCM": -515.5}, "energy_without_thermal_terms_by_ωB97M-V_kJ_per_mol": -531.9}, "other_saddles_or_held_points": {"about": "These are the structures' own B3LYP-D4 energies, with no thermal terms, above the reactants' complex. None is on the paths above.", "list": [{"between": ["the reactants' complex", "an adduct"], "is_a_saddle": true, "energy_kJ_per_mol": 71.4, "changing_bonds_ang": ["Si–O 1.98", "O–H 1.26", "O–H 1.16"]}, {"between": ["an adduct", "a side reaction's product"], "is_a_saddle": true, "energy_kJ_per_mol": 74.2, "changing_bonds_ang": ["O–Si 1.87", "O–H 1.58", "O–H 1.02", "O–H 1.28", "O–H 1.15"]}, {"between": ["the products' complex", "a side reaction's product"], "is_a_saddle": true, "energy_kJ_per_mol": 78.7, "changing_bonds_ang": ["O–Si 1.84", "O–H 1.23", "Si–Si 2.47", "Si–O 2.64", "O–O 1.52", "O–H 1.19"]}, {"between": ["the products' complex", "an adduct"], "is_a_saddle": true, "energy_kJ_per_mol": 87.1, "changing_bonds_ang": ["Si–Si 2.46", "Si–O 2.56", "O–O 1.66", "O–H 1.02"]}, {"between": ["the reactants' complex", "the products' complex"], "is_a_saddle": true, "energy_kJ_per_mol": 96.0, "changing_bonds_ang": ["Si–Si 2.46", "Si–O 1.93", "Si–O 2.64", "O–O 1.71", "O–H 1.04", "O–H 1.52"]}, {"between": ["an intermediate with the bond broken and a new group on the centre", "an adduct"], "is_a_saddle": true, "energy_kJ_per_mol": 109.4, "changing_bonds_ang": ["Si–Si 3.70"]}]}, "starts_in_the_search": 8702, "series": ["SiH(OH) in a ring of SiH₂, in which what changes is the ring's size", "SiH(OH)–SiH₂ in the ring SiH(OH)(SiH₂)₅ with each etchant"], "structures_ang": {"the separate cluster": ["O 2.483 -0.339 1.114", "Si 2.031 -0.106 -0.483", "Si 0.535 -1.789 -1.171", "Si -1.268 -1.851 0.333", "Si -2.353 0.231 0.339", "Si -0.854 1.923 0.979", "Si 0.951 1.977 -0.522", "H 2.892 -1.185 1.354", "H 3.239 -0.104 -1.359", "H 1.214 -3.115 -1.232", "H 0.030 -1.465 -2.534", "H -2.225 -2.936 -0.023", "H -0.749 -2.132 1.701", "H -3.530 0.206 1.253", "H -2.848 0.522 -1.035", "H -1.545 3.243 1.021", "H -0.342 1.631 2.346", "H 1.898 3.077 -0.181", "H 0.439 2.212 -1.900"], "the reactants' complex": ["O 0.884 0.274 1.642", "Si 0.890 -1.389 1.794", "Si -1.339 -2.085 2.052", "Si -2.603 -1.388 0.199", "Si -1.662 -2.217 -1.788", "Si 0.580 -1.544 -1.992", "Si 1.792 -2.355 -0.153", "O -0.295 3.252 1.664", "O -1.049 2.077 1.303", "O -1.299 2.303 -1.482", "O 2.683 1.401 0.080", "O 1.046 3.440 -0.728", "H 1.610 0.700 1.096", "H 1.695 -1.782 2.988", "H -1.355 -3.572 2.128", "H -1.925 -1.552 3.315", "H -2.615 0.097 0.149", "H -4.013 -1.852 0.328", "H -1.712 -3.705 -1.758", "H -2.455 -1.758 -2.962", "H 0.640 -0.057 -2.003", "H 1.152 -2.034 -3.277", "H 1.637 -3.835 -0.080", "H 3.243 -2.049 -0.290", "H 0.224 3.441 0.838", "H -0.393 1.340 1.465", "H -1.215 1.437 -1.910", "H -1.350 2.106 -0.519", "H 2.191 2.185 -0.264", "H 3.449 1.764 0.550", "H 1.298 4.270 -1.161", "H 0.267 3.085 -1.226"], "saddle 1": ["O 0.204 1.544 1.612", "Si -0.699 0.637 0.468", "Si -2.059 -1.176 1.150", "Si -2.339 -2.654 -0.656", "Si -0.244 -3.096 -1.626", "Si 0.481 -1.212 -2.834", "Si -0.484 0.717 -1.900", "O 1.297 -1.109 1.555", "O 0.810 -0.516 0.306", "O -1.073 3.733 2.693", "O 3.087 0.461 -0.304", "O 2.673 2.183 1.328", "H -0.294 2.309 1.986", "H -1.837 1.685 0.454", "H -1.476 -1.990 2.256", "H -3.407 -0.742 1.627", "H -3.009 -3.925 -0.253", "H -3.201 -2.027 -1.701", "H 0.732 -3.426 -0.548", "H -0.324 -4.294 -2.514", "H 0.118 -1.390 -4.271", "H 1.969 -1.133 -2.777", "H -1.866 0.845 -2.456", "H 0.259 1.927 -2.369", "H 1.233 -2.059 1.351", "H 2.967 1.379 0.468", "H 1.678 1.975 1.481", "H -1.266 3.608 3.636", "H -1.945 3.844 2.281", "H 2.164 0.018 -0.190", "H 2.718 3.081 0.960", "H 3.130 0.803 -1.213"], "intermediate 1": ["O -0.091 1.985 -0.978", "Si 0.818 0.263 -0.883", "Si -0.927 -0.749 -2.095", "Si -2.263 -1.890 -0.533", "Si -1.125 -3.838 0.118", "Si 0.995 -3.306 0.979", "Si 2.092 -1.769 -0.418", "O -0.027 1.286 1.579", "O 0.751 0.249 0.844", "O 1.333 4.069 -0.268", "O 1.988 3.071 2.173", "O -2.595 2.108 -0.079", "H 0.444 2.799 -0.705", "H 1.906 0.955 -1.632", "H -0.359 -1.769 -3.022", "H -1.760 0.181 -2.910", "H -2.503 -1.017 0.651", "H -3.597 -2.235 -1.104", "H -0.960 -4.682 -1.100", "H -1.928 -4.627 1.097", "H 0.795 -2.700 2.327", "H 1.753 -4.575 1.190", "H 3.426 -1.488 0.203", "H 2.407 -2.490 -1.694", "H -0.384 0.741 2.302", "H -2.753 1.363 0.524", "H -1.013 2.067 -0.598", "H 2.120 4.154 -0.827", "H 1.669 3.807 0.628", "H 1.764 3.642 2.924", "H -3.225 1.975 -0.805", "H 1.251 2.419 2.113"], "saddle 2": ["O -0.139 1.978 -1.009", "Si 0.755 0.314 -0.910", "Si -0.878 -0.767 -2.212", "Si -2.286 -1.928 -0.729", "Si -1.161 -3.851 0.009", "Si 0.879 -3.275 1.020", "Si 2.027 -1.709 -0.297", "O -0.123 1.270 1.648", "O 0.666 0.201 0.801", "O 1.246 4.081 -0.433", "O 1.897 3.109 1.995", "O -2.417 2.090 0.316", "H 0.400 2.820 -0.803", "H 1.893 0.969 -1.619", "H -0.224 -1.779 -3.090", "H -1.676 0.137 -3.088", "H -2.624 -1.056 0.430", "H -3.570 -2.306 -1.388", "H -0.889 -4.696 -1.189", "H -2.016 -4.652 0.932", "H 0.577 -2.676 2.352", "H 1.656 -4.524 1.276", "H 3.311 -1.379 0.397", "H 2.436 -2.405 -1.561", "H -0.230 0.735 2.455", "H -1.882 1.694 1.037", "H -1.052 2.074 -0.602", "H 2.032 4.154 -0.998", "H 1.584 3.833 0.468", "H 1.702 3.688 2.747", "H -3.055 1.403 0.067", "H 1.162 2.450 1.976"], "the products' complex": ["O -0.499 1.793 -1.175", "Si 0.479 0.626 -1.813", "Si -0.918 -0.895 -2.920", "Si -2.438 -1.892 -1.432", "Si -1.347 -3.443 -0.047", "Si 0.100 -2.404 1.482", "Si 1.863 -1.271 0.421", "O 0.448 1.487 2.891", "O 1.316 -0.124 -0.622", "O 0.722 3.987 -0.361", "O 2.353 2.752 1.419", "O -1.729 1.288 1.250", "H -0.063 2.658 -0.910", "H 1.480 1.275 -2.698", "H -0.092 -1.963 -3.549", "H -1.652 -0.185 -4.005", "H -3.081 -0.843 -0.594", "H -3.512 -2.584 -2.199", "H -0.561 -4.377 -0.900", "H -2.356 -4.248 0.697", "H -0.680 -1.469 2.337", "H 0.703 -3.440 2.370", "H 2.732 -0.598 1.421", "H 2.695 -2.250 -0.328", "H 0.681 0.609 3.228", "H -0.350 1.344 2.321", "H -1.359 1.421 0.347", "H 1.251 4.419 -1.048", "H 1.380 3.591 0.271", "H 1.699 2.234 1.956", "H -2.157 0.419 1.221", "H 2.894 2.085 0.970"]}, "run_times": ["search by a learned potential (OrbMol-v2) plus a model of solvation (32 atoms): 1,124 s on 32 vCPUs (AMD EPYC).", "convergence of saddles, with the descents to their ends, by B3LYP-D4 in C-PCM water, in PySCF, 12 runs (32 atoms): 221 to 3,478 s each on 16 vCPUs (AMD EPYC, Intel Xeon).", "relaxation of the lowest candidates by B3LYP-D4 in C-PCM water, in PySCF, 3 runs (32 atoms): 646 to 888 s each on 16 vCPUs (AMD EPYC, Intel Xeon).", "vibrations by B3LYP-D4 in C-PCM water, in PySCF, 5 runs (32 atoms): 670 to 1,353 s each on 32 vCPUs (AMD EPYC, Intel Xeon).", "def2-TZVPD single points in PySCF, in four functionals in SMD water, and in ωB97M-V also in C-PCM and a vacuum, 7 runs (32 atoms): 801 to 1,106 s each on 8 vCPUs (AMD EPYC, Intel Xeon).", "search by a learned potential (OrbMol-v2) plus a model of solvation, 3 runs (13 to 20 atoms): 121 to 175 s each on 16 vCPUs (AMD EPYC).", "relaxation of the lowest candidates by B3LYP-D4 in C-PCM water, in PySCF, 2 runs (19 to 20 atoms): 246 to 285 s each on 8 vCPUs (AMD EPYC).", "vibrations by B3LYP-D4 in C-PCM water, in PySCF, 2 runs (19 to 20 atoms): 294 to 507 s each on 16 vCPUs (AMD EPYC, Intel Xeon).", "relaxation of the lowest candidates by B3LYP-D4 in C-PCM water, in PySCF, 3 runs (3 to 13 atoms): 17 to 130 s each on 4 vCPUs (AMD EPYC).", "vibrations by B3LYP-D4 in C-PCM water, in PySCF, 3 runs (3 to 13 atoms): 7 to 184 s each on 4 vCPUs (AMD EPYC, Intel Xeon).", "search by a learned potential (OrbMol-v2) plus a model of solvation, 2 runs (3 to 4 atoms): 10 to 60 s each on 4 vCPUs (AMD EPYC).", "def2-TZVPD single points in PySCF, in four functionals in SMD water, and in ωB97M-V also in C-PCM and a vacuum, 5 runs (3 to 20 atoms): 18 to 380 s each on 4 vCPUs (AMD EPYC, Intel Xeon)."]}